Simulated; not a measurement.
{"material": "amorphous P₀.₈Hf₀.₂O₂.₄ on InSb", "family": "amorphous insulators on silicon, germanium and other cubic channels", "design": {"channel": "InSb", "host": "P", "guest": "Hf", "share": 0.2, "nitrogen": 0}, "what": "one periodic stack of amorphous P₀.₈Hf₀.₂O₂.₄ and InSb(001), with two interfaces", "formula": "Hf11In48O144P44Sb40", "method": "A stack is periodic, with two abrupt interfaces on InSb(001), and has no native oxide, interlayer, hydrogen or fixed charge. Both of the channel's faces end in In. The insulator has just enough extra anions to take the electrons of the faces' cut bonds. The insulator was melted and quenched between the faces by the learned potential PET-MAD, with every mass set to 25 u, under restraints that keep the channel whole, its back bonds free of anions, the anions apart and the film unpolarised. Then r²SCAN relaxed it for up to about eight steps at one k-point, with the channel's inner planes held, and lined up the two sides by the potentials at their atoms. The insulator's edges are medians over 6 cells of the glass alone, which PET-MAD quenched and r²SCAN relaxed. They are from PBE0 with 1/ε∞ of exact exchange, in one snapshot of PET-MAD's zero-point and 300 K vibrations. The channel's edges are HSE06's at r²SCAN's lattice, with the valence edge raised as spin–orbit coupling raises r²SCAN's. The code is our DFT code, but for the channel's lattice and spin–orbit shift and the glass's ε∞, which are VASP's.", "check_against_measurements": {"summary": "This method failed its check, against internal photoemission from one group on 12 channels and photoemission from seven groups on silicon. Between channels, a change in the insulator's conduction edge over the channel's valence edge was 0.68 eV off (root mean square), where 0.5 was allowed and predicting no change gives 0.70. A change of insulator was 0.69 eV off for electrons, against 0.64, and 0.87 for holes, against 0.92. Without silica, both were about twice as far off as predicting no change. Against internal photoemission, the conduction edges of insulators other than silica lay 0.5 eV too low on silicon, on average, and 0.5 eV too high on germanium. Barriers for holes were 0.7 eV too high on average, and Al₂O₃'s and HfO₂'s on silicon 0.9 to 2.3 eV too high. Nine of the alloy channels weren't compared, SiGe among them. The channel's gap, which the barrier for electrons subtracts, is unchecked, as are the density, the permittivity and the bonds.", "properties": {}}, "caveats": ["The potential feels no long-range field, and it sets where the ions near the interface end up, and so the interface's dipole. Melting eight pairs again in r²SCAN moved their mean barriers by up to 0.7 eV, and the standard errors leave that out.", "A stack has a gap if r²SCAN gives it over 0.3 eV at its one k-point. The others are averaged in, and the mean is unsound if they are the majority.", "By our own rule, a cell is partly crystallised if its cations' strongest Bragg peak is over half a perfect crystal's. Glassy ones have 0.15 to 0.4 of it, and some lie between.", "The hybrid's gaps of these glasses can miss those of real films by about 2 eV either way. Silica's is 9.9 eV against a measured 8.9 (Afanas'ev and Stesmans, 2000)."], "caution": "Some of these results are doubtful; see the notes after them.", "this_stack": {"electron_barrier_ev": null, "hole_barrier_ev": null, "r2scan_gap_at_one_k_point_ev": 0.033}, "mean_of_all_stacks": {"electron_barrier_ev": null, "hole_barrier_ev": null, "percent_with_a_gap": 0.0}, "partly_crystallised": false, "strongest_bragg_peak_of_the_cations": 0.175, "mean_atom_of_the_channel_faces": {"bonds_to_insulator_anions": 2.625, "bonds_to_insulator_cations": 0.125, "bonds_along_the_face": 0.125, "share_with_under_four_bonds": 0.0}, "largest_force_left_ev_angstrom": 0.319, "quench_ps": 13.8, "structure_from_learned_potential": {"lattice_angstrom": [[13.113, 0.0, 0.0], [0.0, 13.113, 0.0], [0.0, 0.0, 38.899]], "sites_fractional": [["In", 0.9807, 0.9946, 0.4411], ["In", 0.2974, 0.2703, 0.4311], ["In", 0.9844, 0.4678, 0.4159], ["In", 0.2337, 0.7593, 0.4106], ["In", 0.5252, 0.0251, 0.4127], ["In", 0.7263, 0.2319, 0.4089], ["In", 0.3865, 0.5051, 0.4377], ["In", 0.7413, 0.7231, 0.4013], ["Sb", 0.1361, 0.3525, 0.3832], ["Sb", 0.3745, 0.1336, 0.3765], ["Sb", 0.0964, 0.8911, 0.3806], ["Sb", 0.3656, 0.6207, 0.3776], ["Sb", 0.603, 0.3889, 0.3837], ["Sb", 0.8852, 0.1108, 0.3825], ["Sb", 0.6195, 0.8737, 0.3719], ["Sb", 0.8835, 0.6017, 0.3701], ["In", 1.0, 0.2434, 0.3385], ["In", 0.2444, 0.998, 0.3391], ["In", 0.0023, 0.7511, 0.3363], ["In", 0.2416, 0.4903, 0.3379], ["In", 0.5063, 0.256, 0.3372], ["In", 0.7549, 0.0019, 0.3365], ["In", 0.4939, 0.7434, 0.3351], ["In", 0.7353, 0.4822, 0.3366], ["Sb", 0.125, 0.125, 0.295], ["Sb", 0.375, 0.375, 0.295], ["Sb", 0.125, 0.625, 0.295], ["Sb", 0.375, 0.875, 0.295], ["Sb", 0.625, 0.125, 0.295], ["Sb", 0.875, 0.375, 0.295], ["Sb", 0.625, 0.625, 0.295], ["Sb", 0.875, 0.875, 0.295], ["In", 0.0, 0.0, 0.2528], ["In", 0.25, 0.25, 0.2528], ["In", 0.0, 0.5, 0.2528], ["In", 0.25, 0.75, 0.2528], ["In", 0.5, 0.0, 0.2528], ["In", 0.75, 0.25, 0.2528], ["In", 0.5, 0.5, 0.2528], ["In", 0.75, 0.75, 0.2528], ["Sb", 0.125, 0.375, 0.2107], ["Sb", 0.375, 0.125, 0.2107], ["Sb", 0.125, 0.875, 0.2107], ["Sb", 0.375, 0.625, 0.2107], ["Sb", 0.625, 0.375, 0.2107], ["Sb", 0.875, 0.125, 0.2107], ["Sb", 0.625, 0.875, 0.2107], ["Sb", 0.875, 0.625, 0.2107], ["In", 0.0, 0.25, 0.1685], ["In", 0.25, 0.0, 0.1685], ["In", 0.0, 0.75, 0.1685], ["In", 0.25, 0.5, 0.1685], ["In", 0.5, 0.25, 0.1685], ["In", 0.75, 0.0, 0.1685], ["In", 0.5, 0.75, 0.1685], ["In", 0.75, 0.5, 0.1685], ["Sb", 0.125, 0.125, 0.1264], ["Sb", 0.375, 0.375, 0.1264], ["Sb", 0.125, 0.625, 0.1264], ["Sb", 0.375, 0.875, 0.1264], ["Sb", 0.625, 0.125, 0.1264], ["Sb", 0.875, 0.375, 0.1264], ["Sb", 0.625, 0.625, 0.1264], ["Sb", 0.875, 0.875, 0.1264], ["In", 0.9952, 0.0019, 0.0826], ["In", 0.2522, 0.2504, 0.0844], ["In", 0.9955, 0.5086, 0.0841], ["In", 0.2608, 0.7383, 0.0826], ["In", 0.4983, 0.0033, 0.0823], ["In", 0.7546, 0.2412, 0.0851], ["In", 0.5015, 0.4981, 0.0851], ["In", 0.7593, 0.7427, 0.0833], ["Sb", 0.1256, 0.3764, 0.0436], ["Sb", 0.3851, 0.1434, 0.0407], ["Sb", 0.1392, 0.874, 0.0422], ["Sb", 0.3855, 0.6114, 0.0384], ["Sb", 0.6282, 0.3718, 0.0465], ["Sb", 0.8448, 0.0967, 0.0424], ["Sb", 0.6259, 0.8716, 0.0421], ["Sb", 0.9018, 0.6482, 0.0401], ["In", 0.9664, 0.2512, 0.0182], ["In", 0.2535, 0.016, 0.0018], ["In", 0.094, 0.7757, 0.9797], ["In", 0.277, 0.4575, 0.9965], ["In", 0.505, 0.2769, 0.9952], ["In", 0.6601, 0.9799, 0.9798], ["In", 0.5305, 0.7321, 0.9956], ["In", 0.7871, 0.4841, 0.0178], ["P", 0.4385, 0.9309, 0.9535], ["O", 0.8307, 0.2922, 0.5576], ["O", 0.4156, 0.836, 0.4993], ["O", 0.4174, 0.5742, 0.8571], ["O", 0.2272, 0.4163, 0.5375], ["P", 0.8666, 0.8712, 0.8695], ["O", 0.5019, 0.3487, 0.6244], ["O", 0.7712, 0.5257, 0.751], ["O", 0.9872, 0.2314, 0.5965], ["P", 0.2321, 0.0591, 0.4657], ["O", 0.4938, 0.799, 0.8267], ["O", 0.1403, 0.571, 0.5655], ["P", 0.2322, 0.2941, 0.7161], ["P", 0.0292, 0.9728, 0.8272], ["O", 0.6268, 0.9934, 0.5121], ["O", 0.4749, 0.5649, 0.9204], ["O", 0.5179, 0.7193, 0.8875], ["O", 0.7374, 0.7545, 0.582], ["P", 0.8882, 0.9061, 0.9459], ["P", 0.1536, 0.5817, 0.462], ["P", 0.0455, 0.0588, 0.9581], ["P", 0.6658, 0.968, 0.8544], ["P", 0.0568, 0.8788, 0.5148], ["O", 0.4405, 0.3842, 0.9097], ["P", 0.6132, 0.0354, 0.7869], ["O", 0.0025, 0.3403, 0.6524], ["O", 0.5739, 0.2463, 0.948], ["P", 0.0278, 0.4583, 0.7677], ["O", 0.9496, 0.8806, 0.8433], ["O", 0.4558, 0.2536, 0.8648], ["O", 0.93, 0.0191, 0.952], ["O", 0.9509, 0.8338, 0.9658], ["P", 0.5966, 0.547, 0.6663], ["P", 0.9567, 0.327, 0.6154], ["O", 0.598, 0.6206, 0.7469], ["P", 0.2719, 0.226, 0.9464], ["Hf", 0.6675, 0.1372, 0.4863], ["O", 0.0597, 0.1865, 0.5346], ["P", 0.0659, 0.2341, 0.9139], ["P", 0.6023, 0.6143, 0.4613], ["O", 0.577, 0.4346, 0.5369], ["O", 0.1792, 0.0912, 0.5003], ["O", 0.0363, 0.9985, 0.5295], ["O", 0.8397, 0.6515, 0.9574], ["O", 0.9727, 0.8225, 0.5353], ["O", 0.6922, 0.4315, 0.8029], ["O", 0.2856, 0.355, 0.8703], ["O", 0.8226, 0.9848, 0.4646], ["P", 0.1708, 0.2971, 0.7858], ["O", 0.202, 0.6051, 0.7112], ["P", 0.7719, 0.8808, 0.4606], ["O", 0.166, 0.3425, 0.6192], ["O", 0.7457, 0.4882, 0.9623], ["O", 0.7765, 0.9008, 0.951], ["P", 0.6687, 0.1831, 0.9584], ["O", 0.6253, 0.6062, 0.5648], ["O", 0.0405, 0.0475, 0.8579], ["O", 0.5404, 0.8706, 0.9605], ["O", 0.4282, 0.3527, 0.4439], ["P", 0.592, 0.787, 0.6523], ["O", 0.783, 0.9386, 0.5479], ["O", 0.0617, 0.4783, 0.7291], ["O", 0.9578, 0.0385, 0.8048], ["P", 0.6268, 0.7222, 0.5755], ["O", 0.524, 0.0851, 0.8059], ["P", 0.1658, 0.5022, 0.7085], ["O", 0.1256, 0.4138, 0.7854], ["O", 0.6847, 0.0829, 0.9388], ["O", 0.9117, 0.8913, 0.9054], ["O", 0.6596, 0.6501, 0.9783], ["P", 0.4342, 0.6302, 0.8885], ["O", 0.9775, 0.4133, 0.5902], ["P", 0.3806, 0.8933, 0.4675], ["O", 0.161, 0.848, 0.5222], ["Hf", 0.5011, 0.3743, 0.4975], ["O", 0.6071, 0.9899, 0.753], ["O", 0.7917, 0.3674, 0.8968], ["O", 0.3159, 0.2997, 0.9726], ["P", 0.7681, 0.7159, 0.8312], ["O", 0.8355, 0.3287, 0.6213], ["O", 0.8641, 0.2102, 0.7973], ["P", 0.8021, 0.3133, 0.8627], ["O", 0.5301, 0.5204, 0.4655], ["P", 0.7871, 0.1805, 0.7703], ["O", 0.6968, 0.1252, 0.7939], ["O", 0.0694, 0.2437, 0.876], ["O", 0.3562, 0.8344, 0.4352], ["O", 0.2422, 0.4156, 0.7204], ["O", 0.6724, 0.5182, 0.6963], ["O", 0.8663, 0.2161, 0.866], ["O", 0.7737, 0.4156, 0.498], ["O", 0.8301, 0.8183, 0.4338], ["O", 0.9992, 0.1117, 0.478], ["P", 0.1269, 0.358, 0.6536], ["P", 0.6991, 0.0201, 0.5474], ["P", 0.6434, 0.3591, 0.7777], ["O", 0.3589, 0.4679, 0.4939], ["O", 0.0288, 0.6345, 0.9696], ["O", 0.2553, 0.1199, 0.9585], ["O", 0.3708, 0.9177, 0.9855], ["P", 0.7693, 0.3397, 0.5865], ["O", 0.2183, 0.7659, 0.9453], ["P", 0.4217, 0.4683, 0.9378], ["O", 0.2269, 0.3273, 0.4794], ["Hf", 0.5731, 0.8479, 0.4965], ["O", 0.284, 0.9566, 0.4778], ["Hf", 0.8536, 0.3768, 0.9447], ["O", 0.2773, 0.2949, 0.7955], ["P", 0.4313, 0.4322, 0.6399], ["O", 0.6436, 0.6151, 0.4245], ["O", 0.9698, 0.6798, 0.9089], ["O", 0.158, 0.2828, 0.6833], ["O", 0.6631, 0.3035, 0.5929], ["O", 0.6867, 0.6012, 0.4873], ["O", 0.116, 0.9698, 0.9626], ["O", 0.6456, 0.1465, 0.9963], ["O", 0.3436, 0.2209, 0.9139], ["O", 0.0418, 0.5587, 0.4548], ["O", 0.8678, 0.388, 0.4417], ["O", 0.9391, 0.5024, 0.9349], ["P", 0.1389, 0.5054, 0.5359], ["O", 0.9885, 0.5515, 0.7863], ["O", 0.7696, 0.2473, 0.4657], ["O", 0.3955, 0.7061, 0.9642], ["P", 0.3292, 0.7552, 0.9374], ["O", 0.3096, 0.4921, 0.9437], ["O", 0.0247, 0.8852, 0.4767], ["P", 0.6617, 0.5352, 0.7372], ["O", 0.7638, 0.2506, 0.9563], ["O", 0.4759, 0.4403, 0.9706], ["O", 0.6057, 0.4236, 0.7466], ["O", 0.1721, 0.5653, 0.5017], ["O", 0.5547, 0.7406, 0.6047], ["P", 0.9502, 0.6188, 0.9399], ["O", 0.0456, 0.4409, 0.5263], ["O", 0.9272, 0.3035, 0.497], ["O", 0.6942, 0.2789, 0.851], ["O", 0.6575, 0.8905, 0.4515], ["Hf", 0.5707, 0.2028, 0.8365], ["O", 0.8109, 0.6099, 0.8281], ["O", 0.1824, 0.6921, 0.4556], ["O", 0.1567, 0.0423, 0.4374], ["O", 0.2219, 0.5107, 0.4407], ["O", 0.628, 0.0698, 0.8651], ["O", 0.9803, 0.2855, 0.9329], ["O", 0.5476, 0.7146, 0.4688], ["O", 0.4994, 0.4801, 0.6722], ["O", 0.7456, 0.1188, 0.5307], ["O", 0.4468, 0.5122, 0.6102], ["O", 0.3779, 0.8601, 0.9252], ["P", 0.8374, 0.342, 0.4765], ["O", 0.3175, 0.1326, 0.4586], ["O", 0.4746, 0.9625, 0.4607], ["O", 0.0657, 0.1149, 0.9227], ["O", 0.4586, 0.0338, 0.9406], ["O", 0.7828, 0.9577, 0.8648], ["O", 0.9371, 0.3868, 0.7676], ["O", 0.5665, 0.6577, 0.6675], ["O", 0.8551, 0.3862, 0.8372], ["O", 0.6162, 0.8724, 0.872], ["O", 0.816, 0.7662, 0.8675], ["O", 0.5959, 0.7802, 0.5414], ["O", 0.6968, 0.6133, 0.914], ["Hf", 0.9817, 0.3132, 0.5468], ["O", 0.7562, 0.4546, 0.5775], ["O", 0.1529, 0.2663, 0.7456], ["O", 0.7256, 0.2862, 0.7614], ["O", 0.1678, 0.2744, 0.9325], ["O", 0.6488, 0.5131, 0.6333], ["O", 0.8309, 0.6387, 0.5341], ["Hf", 0.9788, 0.1726, 0.8326], ["O", 0.7786, 0.7909, 0.8039], ["O", 0.0475, 0.136, 0.9864], ["O", 0.7031, 0.7964, 0.6513], ["Hf", 0.7312, 0.5334, 0.5311], ["O", 0.3775, 0.306, 0.5206], ["Hf", 0.8273, 0.7898, 0.5414], ["O", 0.0889, 0.2368, 0.8043], ["P", 0.5628, 0.7719, 0.8539], ["P", 0.3736, 0.3082, 0.8862], ["P", 0.2928, 0.3763, 0.5067], ["O", 0.8113, 0.1265, 0.739], ["O", 0.635, 0.0299, 0.5777], ["Hf", 0.5785, 0.4456, 0.5914], ["O", 0.5691, 0.2416, 0.4942], ["O", 0.3265, 0.2386, 0.7143], ["Hf", 0.8392, 0.4866, 0.7971], ["O", 0.1316, 0.4674, 0.6708], ["O", 0.5604, 0.2962, 0.7946], ["P", 0.0613, 0.0983, 0.5101], ["O", 0.6578, 0.952, 0.8153], ["O", 0.889, 0.373, 0.9958], ["P", 0.7281, 0.6039, 0.95], ["O", 0.3319, 0.4073, 0.6543], ["O", 0.1153, 0.9182, 0.813], ["O", 0.3371, 0.6887, 0.903], ["O", 0.6383, 0.115, 0.4351], ["O", 0.6544, 0.6992, 0.8452], ["O", 0.7602, 0.8164, 0.4945]]}, "structure_after_r2scan": {"lattice_angstrom": [[13.113, 0.0, 0.0], [0.0, 13.113, 0.0], [0.0, 0.0, 38.899]], "sites_fractional": [["In", 0.9839, 0.996, 0.4451], ["In", 0.2881, 0.2952, 0.4358], ["In", 0.984, 0.4793, 0.4162], ["In", 0.2226, 0.776, 0.4185], ["In", 0.5317, 0.0227, 0.4156], ["In", 0.7251, 0.2377, 0.4099], ["In", 0.3814, 0.5277, 0.4404], ["In", 0.743, 0.7377, 0.3994], ["Sb", 0.1358, 0.3609, 0.3846], ["Sb", 0.3763, 0.1389, 0.3817], ["Sb", 0.0971, 0.9026, 0.3818], ["Sb", 0.3551, 0.6409, 0.3809], ["Sb", 0.6028, 0.3926, 0.3839], ["Sb", 0.8866, 0.1185, 0.3853], ["Sb", 0.6199, 0.8833, 0.3689], ["Sb", 0.8832, 0.6093, 0.3703], ["In", 0.001, 0.2457, 0.3393], ["In", 0.2521, 0.006, 0.3405], ["In", 0.0072, 0.7572, 0.3372], ["In", 0.2452, 0.4968, 0.3392], ["In", 0.5047, 0.2546, 0.3385], ["In", 0.7626, 0.011, 0.3365], ["In", 0.493, 0.7445, 0.3358], ["In", 0.7367, 0.484, 0.3369], ["Sb", 0.125, 0.125, 0.295], ["Sb", 0.375, 0.375, 0.295], ["Sb", 0.125, 0.625, 0.295], ["Sb", 0.375, 0.875, 0.295], ["Sb", 0.625, 0.125, 0.295], ["Sb", 0.875, 0.375, 0.295], ["Sb", 0.625, 0.625, 0.295], ["Sb", 0.875, 0.875, 0.295], ["In", 0.0, 0.0, 0.2528], ["In", 0.25, 0.25, 0.2528], ["In", 0.0, 0.5, 0.2528], ["In", 0.25, 0.75, 0.2528], ["In", 0.5, 0.0, 0.2528], ["In", 0.75, 0.25, 0.2528], ["In", 0.5, 0.5, 0.2528], ["In", 0.75, 0.75, 0.2528], ["Sb", 0.125, 0.375, 0.2107], ["Sb", 0.375, 0.125, 0.2107], ["Sb", 0.125, 0.875, 0.2107], ["Sb", 0.375, 0.625, 0.2107], ["Sb", 0.625, 0.375, 0.2107], ["Sb", 0.875, 0.125, 0.2107], ["Sb", 0.625, 0.875, 0.2107], ["Sb", 0.875, 0.625, 0.2107], ["In", 0.0, 0.25, 0.1685], ["In", 0.25, 0.0, 0.1685], ["In", 0.0, 0.75, 0.1685], ["In", 0.25, 0.5, 0.1685], ["In", 0.5, 0.25, 0.1685], ["In", 0.75, 0.0, 0.1685], ["In", 0.5, 0.75, 0.1685], ["In", 0.75, 0.5, 0.1685], ["Sb", 0.125, 0.125, 0.1264], ["Sb", 0.375, 0.375, 0.1264], ["Sb", 0.125, 0.625, 0.1264], ["Sb", 0.375, 0.875, 0.1264], ["Sb", 0.625, 0.125, 0.1264], ["Sb", 0.875, 0.375, 0.1264], ["Sb", 0.625, 0.625, 0.1264], ["Sb", 0.875, 0.875, 0.1264], ["In", 0.9946, 0.0032, 0.0822], ["In", 0.2506, 0.252, 0.0843], ["In", 0.9956, 0.509, 0.0846], ["In", 0.2541, 0.7466, 0.0814], ["In", 0.5022, 0.0009, 0.0822], ["In", 0.7529, 0.2417, 0.0852], ["In", 0.4971, 0.5024, 0.0856], ["In", 0.7614, 0.7437, 0.0832], ["Sb", 0.1218, 0.376, 0.0431], ["Sb", 0.3917, 0.1502, 0.0413], ["Sb", 0.1307, 0.8758, 0.0382], ["Sb", 0.3777, 0.6119, 0.0378], ["Sb", 0.6287, 0.3789, 0.0469], ["Sb", 0.8408, 0.0953, 0.0419], ["Sb", 0.6384, 0.8854, 0.0401], ["Sb", 0.9073, 0.6512, 0.04], ["In", 0.9625, 0.2523, 0.0183], ["In", 0.2635, 0.0175, 0.0046], ["In", 0.078, 0.7959, 0.972], ["In", 0.2612, 0.466, 0.9951], ["In", 0.5007, 0.2934, 0.9959], ["In", 0.6399, 0.9972, 0.9752], ["In", 0.5444, 0.7169, 0.0077], ["In", 0.7899, 0.4876, 0.0181], ["P", 0.4381, 0.8889, 0.9604], ["O", 0.8178, 0.3139, 0.5592], ["O", 0.4229, 0.8554, 0.5094], ["O", 0.4042, 0.5779, 0.8578], ["O", 0.2409, 0.4525, 0.5427], ["P", 0.8536, 0.8749, 0.8676], ["O", 0.4755, 0.4075, 0.618], ["O", 0.7586, 0.5359, 0.7524], ["O", 0.9734, 0.2557, 0.6013], ["P", 0.2349, 0.0757, 0.4744], ["O", 0.4826, 0.7903, 0.8217], ["O", 0.1239, 0.5876, 0.5693], ["P", 0.2194, 0.3235, 0.7148], ["P", 0.028, 0.967, 0.8258], ["O", 0.6373, 0.0096, 0.513], ["O", 0.451, 0.5805, 0.922], ["O", 0.4989, 0.7301, 0.8854], ["O", 0.7615, 0.7837, 0.578], ["P", 0.8666, 0.9172, 0.9441], ["P", 0.1369, 0.5914, 0.4658], ["P", 0.0285, 0.0619, 0.9564], ["P", 0.6539, 0.971, 0.8488], ["P", 0.0607, 0.8856, 0.5177], ["O", 0.4342, 0.3964, 0.9083], ["P", 0.6025, 0.0546, 0.7826], ["O", 0.9848, 0.3783, 0.6538], ["O", 0.5712, 0.2672, 0.9489], ["P", 0.0179, 0.4745, 0.7703], ["O", 0.9399, 0.882, 0.8427], ["O", 0.4552, 0.2554, 0.8676], ["O", 0.9105, 0.0291, 0.9507], ["O", 0.9253, 0.8436, 0.965], ["P", 0.5954, 0.5737, 0.6666], ["P", 0.9404, 0.3551, 0.617], ["O", 0.5869, 0.6343, 0.7495], ["P", 0.2681, 0.2228, 0.9479], ["Hf", 0.6668, 0.1578, 0.4881], ["O", 0.0414, 0.1902, 0.5413], ["P", 0.063, 0.2334, 0.9118], ["P", 0.6022, 0.6347, 0.4608], ["O", 0.582, 0.4716, 0.535], ["O", 0.1768, 0.1195, 0.5067], ["O", 0.0491, 0.003, 0.5341], ["O", 0.835, 0.6567, 0.956], ["O", 0.0, 0.8253, 0.5452], ["O", 0.6669, 0.4649, 0.8089], ["O", 0.2789, 0.3453, 0.8718], ["O", 0.8205, 0.9987, 0.4624], ["P", 0.1623, 0.3125, 0.7855], ["O", 0.1905, 0.6361, 0.7149], ["P", 0.7701, 0.895, 0.4593], ["O", 0.1509, 0.3812, 0.6209], ["O", 0.7489, 0.4892, 0.9621], ["O", 0.7541, 0.9138, 0.9478], ["P", 0.6651, 0.2005, 0.958], ["O", 0.6417, 0.6379, 0.5654], ["O", 0.0431, 0.0448, 0.8556], ["O", 0.5131, 0.8004, 0.963], ["O", 0.4225, 0.3742, 0.4469], ["P", 0.6433, 0.793, 0.6507], ["O", 0.8094, 0.9587, 0.5418], ["O", 0.0539, 0.5048, 0.733], ["O", 0.9611, 0.0351, 0.8025], ["P", 0.6501, 0.7526, 0.5752], ["O", 0.5122, 0.0989, 0.8028], ["P", 0.1538, 0.5338, 0.7108], ["O", 0.1141, 0.4275, 0.7883], ["O", 0.6786, 0.1062, 0.9356], ["O", 0.8931, 0.9026, 0.9038], ["O", 0.673, 0.6397, 0.988], ["P", 0.415, 0.6408, 0.888], ["O", 0.9613, 0.436, 0.5901], ["P", 0.3772, 0.9098, 0.4788], ["O", 0.1679, 0.8617, 0.5126], ["Hf", 0.506, 0.4004, 0.497], ["O", 0.5997, 0.0186, 0.7478], ["O", 0.7939, 0.3627, 0.8966], ["O", 0.2991, 0.2972, 0.9757], ["P", 0.7543, 0.7164, 0.8321], ["O", 0.8195, 0.3566, 0.6227], ["O", 0.864, 0.2068, 0.7951], ["P", 0.7981, 0.3103, 0.8621], ["O", 0.5339, 0.5382, 0.4644], ["P", 0.7754, 0.2061, 0.7708], ["O", 0.684, 0.1463, 0.7926], ["O", 0.0664, 0.242, 0.8738], ["O", 0.3265, 0.8498, 0.451], ["O", 0.2314, 0.4445, 0.7199], ["O", 0.6566, 0.5308, 0.6984], ["O", 0.8638, 0.2135, 0.8633], ["O", 0.7777, 0.4335, 0.4967], ["O", 0.8285, 0.8299, 0.4334], ["O", 0.9973, 0.1134, 0.4831], ["P", 0.1081, 0.3958, 0.6547], ["P", 0.7196, 0.0335, 0.5459], ["P", 0.6286, 0.3851, 0.7843], ["O", 0.3635, 0.5004, 0.4962], ["O", 0.0237, 0.6467, 0.9671], ["O", 0.2565, 0.1138, 0.9586], ["O", 0.3752, 0.9042, 0.9931], ["P", 0.7573, 0.3675, 0.5871], ["O", 0.1778, 0.7925, 0.9301], ["P", 0.406, 0.4765, 0.937], ["O", 0.2306, 0.3573, 0.4858], ["Hf", 0.5782, 0.8663, 0.4975], ["O", 0.3095, 0.9986, 0.4929], ["Hf", 0.8582, 0.3835, 0.9441], ["O", 0.2684, 0.3102, 0.7954], ["P", 0.418, 0.5017, 0.6327], ["O", 0.637, 0.6411, 0.4236], ["O", 0.961, 0.6923, 0.9073], ["O", 0.1404, 0.3172, 0.6834], ["O", 0.6484, 0.3392, 0.5935], ["O", 0.691, 0.6212, 0.4854], ["O", 0.0941, 0.9699, 0.96], ["O", 0.6394, 0.1562, 0.9949], ["O", 0.3501, 0.2257, 0.9181], ["O", 0.0305, 0.5466, 0.4612], ["O", 0.8718, 0.3927, 0.4412], ["O", 0.9371, 0.5118, 0.9325], ["P", 0.1377, 0.5211, 0.5402], ["O", 0.974, 0.5617, 0.791], ["O", 0.7701, 0.2605, 0.4669], ["O", 0.3141, 0.7011, 0.9653], ["P", 0.2871, 0.7604, 0.9344], ["O", 0.2917, 0.4863, 0.9417], ["O", 0.9889, 0.8868, 0.4859], ["P", 0.6486, 0.548, 0.7395], ["O", 0.7617, 0.2656, 0.959], ["O", 0.4592, 0.4499, 0.9702], ["O", 0.595, 0.4371, 0.75], ["O", 0.1612, 0.5843, 0.5055], ["O", 0.5957, 0.7692, 0.61], ["P", 0.945, 0.6284, 0.9377], ["O", 0.0586, 0.4395, 0.5306], ["O", 0.9264, 0.3173, 0.499], ["O", 0.6882, 0.2791, 0.8519], ["O", 0.6553, 0.9051, 0.4505], ["Hf", 0.5634, 0.2076, 0.8365], ["O", 0.803, 0.6134, 0.8291], ["O", 0.1397, 0.704, 0.4566], ["O", 0.1638, 0.026, 0.4496], ["O", 0.2159, 0.5336, 0.4443], ["O", 0.6157, 0.0705, 0.8621], ["O", 0.9821, 0.2925, 0.9307], ["O", 0.5449, 0.731, 0.4718], ["O", 0.4864, 0.5293, 0.6687], ["O", 0.7549, 0.1376, 0.5304], ["O", 0.4591, 0.5817, 0.6062], ["O", 0.3571, 0.8617, 0.9307], ["P", 0.8398, 0.3542, 0.4766], ["O", 0.3049, 0.158, 0.4618], ["O", 0.4766, 0.9615, 0.464], ["O", 0.0514, 0.1156, 0.9207], ["O", 0.4959, 0.9846, 0.95], ["O", 0.7704, 0.9599, 0.8596], ["O", 0.93, 0.4, 0.7671], ["O", 0.5865, 0.6909, 0.6697], ["O", 0.8436, 0.385, 0.8357], ["O", 0.6028, 0.8756, 0.8653], ["O", 0.8026, 0.7697, 0.8679], ["O", 0.5998, 0.8118, 0.5458], ["O", 0.6715, 0.6237, 0.9212], ["Hf", 0.9732, 0.3252, 0.5495], ["O", 0.752, 0.4823, 0.5771], ["O", 0.1435, 0.2918, 0.7447], ["O", 0.7306, 0.3241, 0.7751], ["O", 0.1667, 0.2648, 0.9304], ["O", 0.6504, 0.5397, 0.6346], ["O", 0.8413, 0.6581, 0.5301], ["Hf", 0.9792, 0.1702, 0.8305], ["O", 0.759, 0.7932, 0.8053], ["O", 0.036, 0.14, 0.9842], ["O", 0.7547, 0.7776, 0.6515], ["Hf", 0.7391, 0.5538, 0.5283], ["O", 0.3874, 0.341, 0.5245], ["Hf", 0.8513, 0.8088, 0.5367], ["O", 0.0828, 0.244, 0.8021], ["P", 0.5484, 0.7703, 0.8505], ["P", 0.3709, 0.3094, 0.8882], ["P", 0.3006, 0.4094, 0.511], ["O", 0.7799, 0.1757, 0.7352], ["O", 0.6662, 0.0329, 0.5787], ["Hf", 0.5777, 0.4891, 0.5888], ["O", 0.5742, 0.2679, 0.4962], ["O", 0.3136, 0.2688, 0.7109], ["Hf", 0.8257, 0.4891, 0.7976], ["O", 0.1135, 0.5029, 0.6735], ["O", 0.5484, 0.3131, 0.7976], ["P", 0.0588, 0.1069, 0.5155], ["O", 0.6478, 0.9658, 0.8092], ["O", 0.8958, 0.3791, 0.9951], ["P", 0.7243, 0.6058, 0.9537], ["O", 0.3132, 0.4959, 0.6442], ["O", 0.1101, 0.9036, 0.8134], ["O", 0.3163, 0.7007, 0.8994], ["O", 0.6342, 0.1264, 0.4382], ["O", 0.6416, 0.6954, 0.8467], ["O", 0.7567, 0.8323, 0.4937]]}, "definitions": "The barrier for holes is the channel's valence edge less the insulator's, and that for electrons is the insulator's conduction edge less the channel's. By our own rule, the glass's valence edge passes over one filled level for every 20 anions, which in oxides usually puts it 0.2 to 0.7 eV under the highest, and with nitrogen can put it further. Its conduction edge passes over up to as many empty levels that are spread over fewer than ten atoms.", "notes_on_the_results": {"caveats": ["The channel has next to no gap in this calculation, and any that the real one has would lower the barrier for electrons."], "why_null": "Most of this design's stacks have no gap, so charge can cross their interfaces and pin the line-up. The mean barriers are left null, as are those of each stack with no gap."}, "run_times": ["r²SCAN and HSE06 on the channel's crystal in our DFT code (8 atoms): 59 s on 16 vCPUs (AMD EPYC).", "melt, quench and vibrations of the glass with PET-MAD, 6 runs (102 atoms): 901 to 1,815 s each on 4 vCPUs (AMD EPYC, Intel Xeon).", "r²SCAN relaxation of the glass in our DFT code, 6 runs (102 atoms): 179 to 1,545 s each on 16 vCPUs (AMD EPYC, Intel Xeon).", "levels of the glass in our DFT code, once with HSE06 and twice with dielectric-dependent PBE0, 6 runs (102 atoms): 426 to 597 s each on 16 vCPUs (Intel Xeon).", "melt and quench of the insulator on the channel with PET-MAD, 10 runs (287 atoms): 837 to 1,986 s each on 16 vCPUs (AMD EPYC, Intel Xeon).", "r²SCAN relaxation of the stack in our DFT code, 10 runs (287 atoms): 647 to 1,644 s each on 16 vCPUs (AMD EPYC, Intel Xeon)."]}